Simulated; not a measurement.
{"formula": "Ca2ScPd4Ga3", "space_group": "P-4m2", "property": "orbital make-up of the electronic states", "method": {"name": "r²SCAN, with Löwdin's projections of the states", "program": "our DFT code", "known_error": "In our tests on 61 crystals, our DFT code and VASP agreed within 0.05 eV on a centre and 1 point on a share nine times in ten, but another choice of orbitals often changes a share by 10 to 60% of itself, and typically moves a centre by 0.1 eV, or by 0.3 for an early metal's d and 0.7 for a metal's p."}, "notes": ["Our DFT code projects the states on free atoms' orbitals, made orthogonal by Löwdin's method, and our own script averages over energy, so counts and shares are approximate.", "A shell's centre is the mean energy of the middle 80% of its filled states, over all its element's atoms, and its marks are the means around their 10% and 90% points. Its count includes its share of the bonds, so a formally empty shell has one too.", "Energies are from the Fermi level, and states are counted down to −12 eV, or −17 for Sc 3d, Ga 4s and Ga 4p. A shell may have gaps between its marks, so its centre is a mean and needn't be a level. Weight in a distant band can pull a mark far out, and the centre too.", "Densities of states are of both spins, and are converged to about 5%, except beside narrow peaks and in dips. Those at the Fermi level are averaged over about 0.1 eV, so beside a steep edge they take in its tail.", "The rest of the states lies in shells that aren't named, such as most elements' outer s, or in no orbital, as between the atoms. Most metals' empty p shells aren't projected on, so their neighbours' counts and shares take in part of that weight.", "The empty d shell of Ca is projected on for the shares, and not for the counts.", "The d shells of Ca and Sc are wide enough to take in part of the neighbours' states, so their weight in the filled states and at the Fermi level can be too high."], "values": {"filled_shells": {"Sc 3d": {"electrons_per_atom": 1.8, "centre_eV": -2.26, "lower_mark_eV": -5.0, "upper_mark_eV": -0.2}, "Pd 4d": {"electrons_per_atom": 9.3, "centre_eV": -3.57, "lower_mark_eV": -4.7, "upper_mark_eV": -2.5}, "Ga 4s": {"electrons_per_atom": 1.4, "centre_eV": -6.61, "lower_mark_eV": -8.1, "upper_mark_eV": -1.7}, "Ga 4p": {"electrons_per_atom": 2.5, "centre_eV": -2.69, "lower_mark_eV": -4.8, "upper_mark_eV": -0.4}}, "states_at_the_fermi_level_per_eV_per_atom": 0.53, "mean_states_per_eV_per_atom_in_ranges_from_the_fermi_level": {"−1.5 to 0 eV": 0.38, "−0.3 to 0 eV": 0.47, "0 to 0.3 eV": 0.6, "0 to 1.5 eV": 0.59}, "shares_at_the_fermi_level_percent": {"Ga 4p": 34, "Pd 4d": 18, "Sc 3d": 17, "Ca 3d": 15, "Ga 4s": 3, "the rest": 13}, "states_at_the_fermi_level_per_eV_per_atom_of_its_element": {"Ca 3d": 0.4, "Sc 3d": 0.91, "Pd 4d": 0.23, "Ga 4s": 0.053, "Ga 4p": 0.61}}, "structure": {"cell": {"a": 4.152, "c": 11.237}, "sites": [["Ca", "2g", 0, 0.5, 0.2619], ["Sc", "1a", 0, 0, 0], ["Pd", "1c", 0.5, 0.5, 0.5], ["Pd", "1d", 0, 0, 0.5], ["Pd", "2g", 0, 0.5, 0.8507], ["Ga", "1b", 0.5, 0.5, 0], ["Ga", "2g", 0, 0.5, 0.6275]], "relaxed_in": "r²SCAN", "starting_structure": "a calculated one from the Alexandria database"}, "ground_state": {"method": "r²SCAN", "program": "our DFT code", "energy_above_hull_meV_per_atom": 41, "magnetic_order": "none"}, "notes_on_the_results": {"notes": ["Within 1.5 eV of the Fermi level the density of states, per eV and atom and averaged over about 0.1 eV, is highest (0.66) at +0.25 eV. Within 1.5 eV of the Fermi level it is lowest (0.25) at −1.25 eV."]}, "run_times": {"this_property": ["Our DFT code, r²SCAN single point with density of states, 2 runs (10 atoms, 324 k-points, 1,536-point k-mesh for the density of states): 36 to 46 s each on 16 vCPUs (AMD EPYC).", "Of these, the runs added for the analysis of the shells (methods run: r²SCAN) used 9.6 vCPU-minutes.", "Of these, the runs added for the analysis of the Fermi level (methods run: r²SCAN) used 12 vCPU-minutes.", "A calculation may also rest on runs that weren't added for it."]}}